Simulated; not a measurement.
{"formula": "Sr3RuN3", "space_group": "P6_3/m", "property": "magnetic moments under pressure", "method": {"name": "r²SCAN, from cells of slightly less and more volume with the shape and atoms relaxed, at 0 K", "program": "dft", "known_error": "In our tests of r²SCAN on three strongly magnetic metals, the net moment's fall with pressure was within 12% of the measured one in two of them, but three times too small in YFe₂, and in 29 crystals whose d ln m/d ln V was 1 or more, another meta-GGA found no magnetic order in half, and typically differed by a factor of two in the rest."}, "notes": ["The remaining notes are on the crystal's structure and ground state.", "r²SCAN can give a metal moments that are too large, or that the real one lacks, and can choose the wrong order."], "caution": "The crystal's structure or ground state is in some doubt; see the notes after the results.", "structure": {"cell": {"a": 7.787, "c": 5.266}, "sites": [["Sr", "6h", 0.357, 0.0916, 0.25], ["Ru", "2c", "1/3", "2/3", 0.25], ["N", "6h", 0.1092, 0.6908, 0.25]], "relaxed_in": "r²SCAN", "starting_structure": "a calculated one from the Materials Project"}, "values": {"log_moment_slope_with_log_volume": 0.37, "hydrostatic_bulk_modulus_GPa": 64.3}, "ground_state": {"method": "r²SCAN", "program": "dft", "energy_above_hull_meV_per_atom": 0, "magnetic_order": "antiferromagnetic"}, "notes_on_the_results": {"notes": ["With 2% less and more volume (steps of 0.02 in ln V), and the shape and atoms relaxed, in the same magnetic order, the pressure changes by +1.36 and −1.21 GPa, which is a bulk modulus of 64.3 GPa. Each 1% of volume changes a by 0.38% and c by 0.24%.", "The integral of the spin density's size, which is 0.30 μB per atom, changes by −0.79% when squeezed and by +0.68% when stretched, so d ln m/d ln V is 0.37.", "The remaining notes are on the crystal's structure and ground state.", "The ground state's bands, in r²SCAN, touch or overlap only slightly, and that functional can close a real gap.", "The ground state leaves out spin–orbit coupling, which is strong on Ru, and can change or remove the moments, and with them the order and any gap."]}, "run_times": {"this_property": ["r²SCAN relaxation in a fixed cell, 7 runs (28 atoms, 192 k-points, spin-polarised): from 20 s (1 step) to 3.2 min (3 steps) on 16 vCPUs, summing to 9.4 min."]}}